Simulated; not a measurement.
{"material": "Ni(111) on TaN-ended Ta₂N(−12−11) (ε-Fe₂N structure)", "family": "metal films on ceramics with which they would react", "design": {"metal": "Ni(111)", "substrate": "Ta2N(-12-11):TaN"}, "interface": "Ni(111) on TaN-ended Ta₂N(−12−11) (ε-Fe₂N structure)", "metal_structure": "fcc", "model": "A clean film on a clean face, at 0 K. It is strained to a common cell with at least six of its atoms to a layer, and never to a smaller one or a multiple of that, even where the two lattices match, so it usually meets the face at many different sites. The work of adhesion is the work to part them, or twice the metal's surface energy if that is less. The contact angle follows from it by the Young–Dupré equation.", "method": "r²SCAN+rVV10 with PAW at 450 eV, in the DFT code. The learned potential PET-MAD searched for the face's reconstruction and the film's placing, and DFT relaxed the lowest that it found, with the ceramic's lower half held and the film's outer layers rigid. There is no dipole correction. Each material's crystal and surface energy, and an insulator's band edges, were calculated once beforehand, and aren't among this design's timed runs.", "check_against_measurements": {"summary": "This method failed its check. On 45 pairs that would react, changes in the work of adhesion were 1.3 J/m² from those of liquid drops, mostly read at second hand, where 0.45 was allowed and predicting none gives 0.94. Under half of the large changes had the right sign. The drops' works were divided by 0.78, for temperature. A real drop lies on the products of its reaction, while this film lies on the unreacted crystal. The angle was not scored, and the height and any barrier are unchecked.", "properties": {}}, "warnings": ["This face's ending names its highest atoms, or an ionic crystal's highest cation, which needn't make up its whole outer plane.", "The pair was screened for reactions by a potential with no spin, which can miss this metal's."], "work_of_adhesion_J_per_m2": 4.47, "work_to_part_J_per_m2": 4.47, "work_to_part_before_sides_relax_J_per_m2": 5.18, "work_to_part_by_PET_MAD_J_per_m2": 4.39, "given_back_as_sides_relax_J_per_m2": {"film": 0.27, "ceramic": 0.44}, "contact_angle_degrees": 36, "metal_surface_energy_J_per_m2": 2.47, "ceramic_surface_energy_mean_of_both_faces_J_per_m2": 2.78, "first_layer_above_highest_ceramic_atom_angstrom": 1.96, "first_layer_to_nearest_ceramic_atom": {"Ni–Ta": {"least_angstrom": 2.31, "mean_angstrom": 2.51, "film_atoms": 19, "film_atoms_near_the_least": 17, "near_means_within_angstrom": 0.35}, "Ni–N": {"least_angstrom": 2.06, "mean_angstrom": 3.06, "film_atoms": 19, "film_atoms_near_the_least": 2, "near_means_within_angstrom": 0.35}}, "in_the_top_angstrom_of_a_cell_of_the_bare_face": "2 N and 6 Ta", "area_angstrom2": 102.1, "film_principal_strains": [0.0681, -0.0329], "angle_as_laid_between_film_shortest_in_plane_bond_and_face_shortest_repeat_degrees": 8.2, "k_mesh": [3, 2, 1], "crystals": ["Ta₂N is indexed in P-31m, with a = 5.279 Å, c = 4.921 Å, as DFT relaxed it. It started from the Materials Project's entry mp-1079438, which PET-MAD relaxed first."], "structure_relaxed_by_PET_MAD": {"cell_angstrom": [[5.792, 7.075, 0.0], [-8.641, 7.075, 0.0], [0.0, 0.0, 27.126]], "elements": ["Ta", "Ta", "Ta", "Ta", "Ta", "Ta", "N", "N", "N", "N", "Ta", "Ta", "Ta", "Ta", "Ta", "Ta", "N", "N", "Ta", "Ta", "Ta", "Ta", "Ta", "Ta", "N", "N", "N", "N", "Ta", "Ta", "Ta", "Ta", "Ta", "Ta", "N", "N", "Ta", "Ta", "Ta", "Ta", "Ta", "Ta", "N", "N", "N", "N", "Ta", "Ta", "Ta", "Ta", "Ta", "Ta", "N", "N", "Ta", "Ta", "Ta", "Ta", "Ta", "Ta", "N", "N", "N", "N", "Ta", "Ta", "Ta", "Ta", "Ta", "Ta", "N", "N", "Ni", "Ni", "Ni", "Ni", "Ni", "Ni", "Ni", "Ni", "Ni", "Ni", "Ni", "Ni", "Ni", "Ni", "Ni", "Ni", "Ni", "Ni", "Ni", "Ni", "Ni", "Ni", "Ni", "Ni", "Ni", "Ni", "Ni", "Ni", "Ni", "Ni", "Ni", "Ni", "Ni", "Ni", "Ni", "Ni", "Ni", "Ni", "Ni", "Ni", "Ni", "Ni", "Ni", "Ni", "Ni", "Ni", "Ni", "Ni", "Ni", "Ni", "Ni", "Ni", "Ni", "Ni", "Ni", "Ni", "Ni", "Ni", "Ni", "Ni", "Ni", "Ni", "Ni", "Ni", "Ni", "Ni", "Ni", "Ni", "Ni", "Ni", "Ni", "Ni", "Ni", "Ni", "Ni", "Ni"], "positions_angstrom": [[-6.754, 5.571, 13.563], [0.484, 5.489, 13.567], [-1.376, 3.17, 13.631], [-2.878, 10.27, 13.63], [2.359, 7.839, 13.709], [-4.865, 7.897, 13.632], [-1.606, 5.264, 13.445], [-3.016, 12.324, 13.285], [0.3, 7.602, 13.455], [-6.928, 7.641, 13.287], [0.029, 9.763, 13.452], [1.503, 2.673, 13.377], [-3.731, 5.162, 13.462], [3.477, 5.07, 13.391], [-0.389, 0.285, 13.348], [-1.812, 7.416, 13.342], [-1.9, 1.523, 12.39], [-3.303, 8.616, 12.344], [-3.395, 2.778, 11.409], [-4.81, 9.844, 11.336], [-1.477, 5.122, 11.27], [-2.895, 12.179, 11.213], [0.477, 7.511, 11.278], [-6.72, 7.513, 11.214], [0.269, 9.64, 11.212], [1.682, 2.565, 11.171], [-3.597, 4.909, 11.208], [3.612, 4.915, 11.178], [-3.789, 7.046, 10.974], [3.417, 7.061, 10.984], [-1.859, 9.402, 10.971], [-0.459, 2.312, 10.976], [-5.701, 4.679, 10.99], [1.496, 4.68, 10.973], [-7.189, 5.888, 9.933], [0.012, 5.901, 9.96], [-0.046, 0.038, 8.975], [-1.471, 7.113, 8.975], [0.46, 9.472, 8.974], [1.884, 2.397, 8.974], [-3.403, 4.754, 8.974], [3.814, 4.754, 8.974], [-3.608, 6.893, 8.788], [3.608, 6.893, 8.788], [-1.678, 9.251, 8.788], [-0.253, 2.177, 8.788], [-1.838, 11.378, 8.619], [-0.414, 4.303, 8.619], [-5.725, 6.631, 8.619], [1.492, 6.631, 8.619], [-2.381, 1.95, 8.574], [-3.805, 9.024, 8.574], [1.892, 10.266, 7.622], [-5.324, 10.266, 7.622], [-5.412, 4.431, 6.736], [1.805, 4.431, 6.736], [-3.42, 6.739, 6.606], [3.796, 6.739, 6.606], [-1.487, 9.098, 6.606], [-0.062, 2.023, 6.606], [-1.685, 11.241, 6.297], [-0.261, 4.166, 6.297], [-5.561, 6.509, 6.298], [1.656, 6.509, 6.298], [1.37, 8.58, 6.499], [-5.846, 8.58, 6.499], [-2.348, 4.039, 6.504], [-3.772, 11.113, 6.504], [-7.742, 6.339, 6.347], [-0.525, 6.339, 6.347], [5.266, 7.505, 5.5], [-1.951, 7.505, 5.5], [-2.371, 17.728, 15.533], [-3.487, 15.512, 15.589], [1.277, 20.352, 15.587], [0.18, 17.889, 15.469], [-4.206, 19.379, 15.495], [-5.2, 17.138, 15.782], [-6.071, 14.99, 16.019], [-1.084, 19.844, 15.597], [-5.786, 21.163, 15.529], [-6.733, 18.88, 15.792], [-7.635, 16.707, 15.705], [-2.842, 21.563, 15.474], [-7.004, 23.167, 15.691], [-8.213, 20.695, 15.654], [-9.252, 18.464, 15.599], [-4.495, 23.345, 15.552], [-0.884, 15.696, 15.672], [-10.686, 20.578, 15.78], [-5.977, 25.436, 15.835], [-1.239, 18.291, 17.608], [-2.303, 16.071, 17.633], [-3.413, 13.817, 17.687], [1.263, 18.661, 17.657], [-2.798, 20.098, 17.507], [-3.824, 17.927, 17.61], [-4.807, 15.722, 17.75], [-0.188, 20.515, 17.738], [-4.343, 21.926, 17.554], [-5.391, 19.735, 17.624], [-6.488, 17.477, 17.745], [-1.84, 22.315, 17.694], [-5.793, 23.857, 17.683], [-6.907, 21.61, 17.651], [-8.016, 19.354, 17.702], [-9.086, 17.103, 17.646], [-8.377, 23.51, 17.662], [-9.437, 21.286, 17.686], [-10.503, 19.04, 17.698], [-0.068, 19.032, 19.624], [-1.138, 16.798, 19.624], [-2.207, 14.564, 19.624], [-3.277, 12.33, 19.624], [-1.582, 20.894, 19.624], [-2.652, 18.66, 19.624], [-3.721, 16.426, 19.624], [-4.791, 14.192, 19.624], [-3.097, 22.756, 19.624], [-4.166, 20.522, 19.624], [-5.236, 18.288, 19.624], [-6.305, 16.054, 19.624], [-4.611, 24.618, 19.624], [-5.681, 22.384, 19.624], [-6.75, 20.15, 19.624], [-7.82, 17.915, 19.624], [-7.195, 24.245, 19.624], [-8.264, 22.011, 19.624], [-9.334, 19.777, 19.624], [-2.504, 17.295, 21.626], [-3.573, 15.061, 21.626], [1.15, 19.901, 21.626], [0.08, 17.667, 21.626], [-4.018, 19.157, 21.626], [-5.088, 16.922, 21.626], [-6.157, 14.688, 21.626], [-1.434, 19.529, 21.626], [-5.532, 21.018, 21.626], [-6.602, 18.784, 21.626], [-7.671, 16.55, 21.626], [-2.948, 21.391, 21.626], [-7.047, 22.88, 21.626], [-8.116, 20.646, 21.626], [-9.186, 18.412, 21.626], [-4.463, 23.252, 21.626], [-0.989, 15.433, 21.626], [-10.7, 20.274, 21.626], [-5.977, 25.114, 21.626]]}, "structure_relaxed_by_DFT": {"cell_angstrom": [[5.792, 7.075, 0.0], [-8.641, 7.075, 0.0], [0.0, 0.0, 27.126]], "elements": ["Ta", "Ta", "Ta", "Ta", "Ta", "Ta", "N", "N", "N", "N", "Ta", "Ta", "Ta", "Ta", "Ta", "Ta", "N", "N", "Ta", "Ta", "Ta", "Ta", "Ta", "Ta", "N", "N", "N", "N", "Ta", "Ta", "Ta", "Ta", "Ta", "Ta", "N", "N", "Ta", "Ta", "Ta", "Ta", "Ta", "Ta", "N", "N", "N", "N", "Ta", "Ta", "Ta", "Ta", "Ta", "Ta", "N", "N", "Ta", "Ta", "Ta", "Ta", "Ta", "Ta", "N", "N", "N", "N", "Ta", "Ta", "Ta", "Ta", "Ta", "Ta", "N", "N", "Ni", "Ni", "Ni", "Ni", "Ni", "Ni", "Ni", "Ni", "Ni", "Ni", "Ni", "Ni", "Ni", "Ni", "Ni", "Ni", "Ni", "Ni", "Ni", "Ni", "Ni", "Ni", "Ni", "Ni", "Ni", "Ni", "Ni", "Ni", "Ni", "Ni", "Ni", "Ni", "Ni", "Ni", "Ni", "Ni", "Ni", "Ni", "Ni", "Ni", "Ni", "Ni", "Ni", "Ni", "Ni", "Ni", "Ni", "Ni", "Ni", "Ni", "Ni", "Ni", "Ni", "Ni", "Ni", "Ni", "Ni", "Ni", "Ni", "Ni", "Ni", "Ni", "Ni", "Ni", "Ni", "Ni", "Ni", "Ni", "Ni", "Ni", "Ni", "Ni", "Ni", "Ni", "Ni", "Ni"], "positions_angstrom": [[-6.734, 5.574, 13.518], [0.49, 5.487, 13.515], [-1.382, 3.176, 13.599], [-2.836, 10.278, 13.598], [2.372, 7.807, 13.666], [-4.842, 7.904, 13.614], [-1.606, 5.267, 13.435], [-3.026, 12.329, 13.292], [0.296, 7.601, 13.44], [-6.925, 7.664, 13.323], [0.038, 9.749, 13.384], [1.491, 2.672, 13.319], [-3.739, 5.15, 13.413], [3.476, 5.067, 13.34], [-0.387, 0.279, 13.295], [-1.8, 7.404, 13.301], [-1.902, 1.526, 12.366], [-3.301, 8.617, 12.334], [-3.395, 2.78, 11.355], [-4.81, 9.851, 11.3], [-1.47, 5.137, 11.249], [-2.888, 12.191, 11.208], [0.471, 7.504, 11.254], [-6.727, 7.511, 11.214], [0.27, 9.653, 11.19], [1.686, 2.574, 11.154], [-3.611, 4.906, 11.192], [3.604, 4.909, 11.159], [-3.804, 7.052, 10.965], [3.399, 7.058, 10.962], [-1.87, 9.423, 10.958], [-0.463, 2.344, 10.956], [-5.71, 4.687, 10.962], [1.498, 4.684, 10.938], [-7.185, 5.887, 9.929], [0.021, 5.892, 9.948], [-0.046, 0.038, 8.975], [-1.471, 7.113, 8.975], [0.46, 9.472, 8.974], [1.884, 2.397, 8.974], [-3.403, 4.754, 8.974], [3.814, 4.754, 8.974], [-3.608, 6.893, 8.788], [3.608, 6.893, 8.788], [-1.678, 9.251, 8.788], [-0.253, 2.177, 8.788], [-1.838, 11.378, 8.619], [-0.414, 4.303, 8.619], [-5.725, 6.631, 8.619], [1.492, 6.631, 8.619], [-2.381, 1.95, 8.574], [-3.805, 9.024, 8.574], [1.892, 10.266, 7.622], [-5.324, 10.266, 7.622], [-5.412, 4.431, 6.736], [1.805, 4.431, 6.736], [-3.42, 6.739, 6.606], [3.796, 6.739, 6.606], [-1.487, 9.098, 6.606], [-0.062, 2.023, 6.606], [-1.685, 11.241, 6.297], [-0.261, 4.166, 6.297], [-5.561, 6.509, 6.298], [1.656, 6.509, 6.298], [1.37, 8.58, 6.499], [-5.846, 8.58, 6.499], [-2.348, 4.039, 6.504], [-3.772, 11.113, 6.504], [-7.742, 6.339, 6.347], [-0.525, 6.339, 6.347], [5.266, 7.505, 5.5], [-1.951, 7.505, 5.5], [-2.374, 17.676, 15.506], [-3.513, 15.457, 15.547], [1.258, 20.289, 15.595], [0.168, 17.853, 15.396], [-4.179, 19.374, 15.483], [-5.204, 17.102, 15.736], [-6.078, 14.957, 15.969], [-1.107, 19.798, 15.594], [-5.732, 21.17, 15.544], [-6.688, 18.89, 15.767], [-7.623, 16.721, 15.671], [-2.833, 21.569, 15.474], [-6.987, 23.156, 15.672], [-8.179, 20.695, 15.648], [-9.223, 18.472, 15.558], [-4.48, 23.343, 15.552], [-0.888, 15.646, 15.618], [-10.686, 20.528, 15.756], [-5.963, 25.406, 15.8], [-1.248, 18.283, 17.592], [-2.308, 16.062, 17.599], [-3.413, 13.815, 17.657], [1.25, 18.644, 17.625], [-2.799, 20.097, 17.504], [-3.844, 17.909, 17.59], [-4.835, 15.709, 17.727], [-0.193, 20.518, 17.717], [-4.346, 21.931, 17.553], [-5.394, 19.739, 17.615], [-6.481, 17.487, 17.721], [-1.816, 22.329, 17.676], [-5.8, 23.866, 17.674], [-6.916, 21.613, 17.641], [-8.011, 19.339, 17.676], [-9.073, 17.095, 17.625], [-8.409, 23.486, 17.627], [-9.45, 21.262, 17.664], [-10.504, 19.023, 17.674], [-0.075, 19.041, 19.613], [-1.145, 16.807, 19.613], [-2.214, 14.573, 19.613], [-3.284, 12.338, 19.613], [-1.59, 20.903, 19.613], [-2.659, 18.668, 19.613], [-3.729, 16.434, 19.613], [-4.798, 14.2, 19.613], [-3.104, 22.764, 19.613], [-4.174, 20.53, 19.613], [-5.243, 18.296, 19.613], [-6.312, 16.062, 19.613], [-4.618, 24.626, 19.613], [-5.688, 22.392, 19.613], [-6.757, 20.158, 19.613], [-7.827, 17.924, 19.613], [-7.202, 24.254, 19.613], [-8.272, 22.02, 19.613], [-9.341, 19.786, 19.613], [-2.511, 17.303, 21.614], [-3.58, 15.069, 21.614], [1.142, 19.91, 21.614], [0.073, 17.676, 21.614], [-4.025, 19.165, 21.614], [-5.095, 16.931, 21.614], [-6.164, 14.697, 21.614], [-1.442, 19.537, 21.614], [-5.54, 21.027, 21.614], [-6.609, 18.793, 21.614], [-7.679, 16.559, 21.614], [-2.956, 21.399, 21.614], [-7.054, 22.889, 21.614], [-8.123, 20.654, 21.614], [-9.193, 18.42, 21.614], [-4.47, 23.261, 21.614], [-0.997, 15.442, 21.614], [-10.707, 20.282, 21.614], [-5.984, 25.123, 21.614]]}, "notes_on_the_results": {"warnings": ["By PET-MAD's energies of known phases, these two would react, by 0.21 eV an atom. This is their contact before any new phase has grown."]}, "run_times": ["search of a film's placings with PET-MAD (148 atoms): 132 s on 16 vCPUs (AMD EPYC).", "r²SCAN+rVV10 relaxation of a slab (148 atoms): 917 s on 60 vCPUs (Intel Xeon).", "r²SCAN+rVV10 relaxation of a slab, 4 runs (72 to 76 atoms): 172 to 1,306 s each on 16 vCPUs (AMD EPYC, Intel Xeon)."]}